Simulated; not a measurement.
{"formula": "EuTi(BO3)2", "space_group": "R-3", "property": "orbital make-up of the electronic states", "method": {"name": "r²SCAN, with Löwdin's projections of the states", "program": "our DFT code", "known_error": "In our tests on 61 crystals, our DFT code and VASP agreed within 0.05 eV on a centre and 1 point on a share nine times in ten, but another choice of orbitals often changes a share by 10 to 60% of itself, and typically moves a centre by 0.1 eV, or by 0.3 for an early metal's d and 0.7 for a metal's p."}, "notes": ["Our DFT code projects the states on free atoms' orbitals, made orthogonal by Löwdin's method, and our own script averages over energy, so counts and shares are approximate.", "A shell's centre is the mean energy of the middle 80% of its filled states, over all its element's atoms, and its marks are the means around their 10% and 90% points. Its count includes its share of the bonds, so a formally empty shell has one too.", "What a shell has below the lowest energy that is counted, as in the 2s bands of N, O and F, is left out, so its count can be short.", "Energies are from the valence-band top, and states are counted down to −12 eV. A shell may have gaps between its marks, so its centre is a mean and needn't be a level. Weight in a distant band can pull a mark far out, and the centre too.", "The shares of the highest filled and the lowest empty state are means over any states that are degenerate with them. Those within 0.3 eV can differ, since a flatter band nearby can outweigh that state.", "The rest of the states lies in shells that aren't named, such as most elements' outer s, or in no orbital, as between the atoms. Most metals' empty p shells aren't projected on, so their neighbours' counts and shares take in part of that weight.", "The d shell of Eu is wide enough to take in part of the neighbours' states, so its weight in the filled states can be too high.", "These states are calculated without spin–orbit coupling, which would split Eu 4f.", "The remaining notes are on the crystal's structure and ground state.", "r²SCAN can make the volume of a compound of divalent Eu 5% too small.", "r²SCAN puts europium's filled 4f states too high, so the real gap may be much wider than r²SCAN's.", "r²SCAN can choose the wrong magnetic order, or give one to a crystal that really has none."], "structure": {"cell": {"a": 4.891, "c": 16.067}, "sites": [["Eu", "3a", 0, 0, 0], ["Ti", "3b", 0, 0, 0.5], ["B", "6c", 0, 0, 0.2367], ["O", "18f", 0.0279, 0.4196, 0.9059]], "relaxed_in": "r²SCAN", "starting_structure": "a calculated one from the Open Quantum Materials Database"}, "values": {"filled_shells": {"Eu 5d": {"electrons_per_atom": 0.8, "centre_eV": -6.26, "lower_mark_eV": -8.8, "upper_mark_eV": -4.3}, "Eu 4f": {"electrons_per_atom": 6.8, "centre_eV": -0.22, "lower_mark_eV": -0.3, "upper_mark_eV": 0.0}, "Ti 3d": {"electrons_per_atom": 1.9, "centre_eV": -6.34, "lower_mark_eV": -9.2, "upper_mark_eV": -1.6}, "B 2p": {"electrons_per_atom": 1.0, "centre_eV": -7.79, "lower_mark_eV": -8.7, "upper_mark_eV": -6.1}, "O 2p": {"electrons_per_atom": 4.9, "centre_eV": -6.07, "lower_mark_eV": -9.0, "upper_mark_eV": -4.0}}, "shares_within_0.3_eV_of_the_valence_band_top_percent": {"Eu 4f": 94, "Ti 3d": 5, "O 2p": 1}, "shares_within_0.3_eV_of_the_conduction_band_bottom_percent": {"Ti 3d": 76, "O 2p": 10, "Eu 4f": 9, "B 2p": 2, "Eu 5d": 1, "the rest": 2}, "shares_of_the_highest_filled_state_percent": {"Eu 4f": 96, "O 2p": 3}, "shares_of_the_lowest_empty_state_percent": {"Ti 3d": 84, "O 2p": 7, "B 2p": 4, "Eu 5d": 3, "the rest": 2}, "other_spins_edge_below_the_valence_band_top_eV": 3.54, "other_spins_edge_above_the_conduction_band_bottom_eV": 0.31, "top_and_bottom_have_opposite_spins": false}, "ground_state": {"method": "r²SCAN", "program": "our DFT code", "energy_above_hull_meV_per_atom": 6, "magnetic_order": "ferromagnetic"}, "run_times": {"this_property": ["Our DFT code, r²SCAN single point with density of states (10 atoms, 7×7×7 k-mesh, 14×14×14 k-mesh for the density of states, spin-polarised): 60 s on 16 vCPUs (Intel Xeon)."]}}